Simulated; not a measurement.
{"formula": "Ba4PtTi2O10", "space_group": "Cmce", "property": "point defect", "of": {"defect": "N on O's site", "site": ["O", "16g", 0.2251, 0.1095, 0.9615]}, "method": {"name": "HSE06 supercell at one k-point, with the atoms held where r²SCAN left them after a search in PBEsol, and corrected for its size", "program": "VASP 6.6.1, with our DFT code for the band gap and the permittivities, and pydefect 0.10.1 for the correction"}, "notes": ["Each charge's spin was chosen at a k-point that splits degenerate levels, and in PBEsol unless another came close there, so a higher one may be the true one. Only the nearest neighbours are listed, so longer bonds may be left out.", "In such a compound of Pt and Ti, HSE06's gap may be too wide as well as too narrow, and the levels' depths err with it.", "The remaining notes are on the crystal's structure and ground state.", "In our tests on compounds of Rh, Ir, Pd, Pt or Au with oxygen or a halogen, the gap in r²SCAN was typically 30 to 50% narrower than HSE06's, which may itself be too wide.", "With spin–orbit coupling a gap in r²SCAN is usually too narrow, so it needn't be nearer the real one than the gap without."], "caution": "The crystal's structure or ground state is in some doubt; see the notes after the results.", "structure": {"cell": {"a": 5.786, "b": 13.403, "c": 13.134}, "sites": [["Ba", "8f", 0, 0.0306, 0.3593], ["Ba", "8f", 0, 0.2346, 0.1049], ["Pt", "4a", 0, 0, 0], ["Ti", "8f", 0, 0.1368, 0.8444], ["O", "8e", 0.25, 0.3767, 0.25], ["O", "8f", 0, 0.0352, 0.151], ["O", "8f", 0, 0.2302, 0.351], ["O", "16g", 0.2251, 0.1095, 0.9615]], "relaxed_in": "r²SCAN", "starting_structure": "a calculated one from the Materials Project"}, "values": {"host_band_gap_eV": 3.71, "stable_charges": [1, 0, -1], "transition_levels": [{"charges": "+1/0", "above_valence_band_eV": 0.92, "below_conduction_band_eV": 2.78}, {"charges": "0/-1", "above_valence_band_eV": 1.71, "below_conduction_band_eV": 1.99}]}, "ground_state": {"method": "r²SCAN", "program": "our DFT code", "energy_above_hull_meV_per_atom": 0, "magnetic_order": "none"}, "notes_on_the_results": {"notes": ["Charges from +1 to −1 were calculated, in a supercell of 102 atoms whose images lie 11.0 Å apart. There, at one mean-value k-point, away from Γ, VASP relaxed 13 defect structures with PBEsol, and then, with r²SCAN, the best at each charge that the defect held. A relaxation stops, often at its first step in the second functional, once it is predicted to gain under 4 meV more in the first or 8 meV in the second, and that gain is counted. One that runs out of steps may have up to 50 meV left. The size correction (after Kumagai and Oba) uses a static permittivity of 17 to 35 by axis. Of three sites it is on the one that is lowest at a charge of −1, by 0.32 and 0.60 eV in PBEsol. Its other charges were started only there, and on another site its levels may differ. Of the four sites that O has, only three were calculated.", "VASP then ran HSE06 on three of the defect's structures and on the perfect cell, with the atoms held. Those are the states that were stable in r²SCAN or might become so, and the hybrid hasn't tested any other charge. The valence-band top is the perfect cell's highest level, moved by r²SCAN's step from its k-point to the true top, and the gap of 3.7 eV is HSE06's by our DFT code. These values leave out spin–orbit coupling, which narrows the ground state's gap by 0.11 eV.", "As the Fermi level rises through the gap, the defect's charge goes from +1 to 0, then −1. (+1/0) lies 0.92 eV above the valence-band top and 2.78 eV below the conduction-band bottom. (0/−1) lies 1.71 eV above the valence-band top and 1.99 eV below the conduction-band bottom.", "Counting from the valence-band top, the study from r²SCAN's energies, in the same gap, has (+1/0) at 1.06 eV; (0/−1) at 1.76 eV.", "At a charge of −1, it has 1 Ti at 1.94 Å, 1 Pt at 2.04 Å and 3 Ba at 2.74 to 2.83 Å, where O had 1 Pt at 2.03 Å, 1 Ti at 2.05 Å and 3 Ba at 2.77 to 2.84 Å. At a charge of 0, with one unpaired electron and 71% of the atoms' spin on one N, it has 1 Pt at 1.96 Å, 1 Ti at 2.12 Å and 3 Ba at 2.85 to 2.90 Å, where O had 1 Pt at 2.03 Å, 1 Ti at 2.05 Å and 3 Ba at 2.77 to 2.84 Å. At a charge of +1, with two unpaired electrons and 85% of the atoms' spin on one N and one Pt, it has 1 Pt at 1.87 Å, 1 Ti at 2.30 Å and 3 Ba at 2.90 to 2.95 Å, where O had 1 Pt at 2.03 Å, 1 Ti at 2.05 Å and 3 Ba at 2.77 to 2.84 Å.", "The remaining notes are on the crystal's structure and ground state.", "The ground state's band edges weren't searched for again with spin–orbit coupling, so its gap with that may be too wide."], "on_the_method": {"known_error": "Only two deep acceptors' levels were checked, which were 0.06 and 0.13 eV deeper than measured."}}, "run_times": {"this_property": ["Our DFT code, HSE06 single point with band energies (34 atoms, 24 k-points, bands at 1 k-point): 3.3 min on 32 vCPUs (AMD EPYC).", "Our DFT code, r²SCAN single point with band energies (34 atoms, 75 k-points, bands at 4 k-points): 15 s on 16 vCPUs (AMD EPYC).", "Our DFT code, r²SCAN DFPT Γ-point phonons, permittivity and Born charges with their ground state (34 atoms, 30 k-points, further k-points of its own for the field's response): 3.3 min on 16 vCPUs (AMD EPYC).", "pydefect, finite-size charge corrections, 14 runs: 2 to 4 s each on 4 vCPUs, summing to 40 s.", "Its runs, timed or not, include those on the perfect crystal, and the semilocal search for the defect's structures."]}}